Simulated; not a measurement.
{"property": "XPS core-level shifts at a defect", "host": "crystalline InGaZnO₄, with Ga and Zn ordered in rows", "formula": "InGaZnO4", "space_group": "P2/m", "defect": "Ga on a site of Zn next to Zn on a site of Ga", "symbol": "Ga_Zn–Zn_Ga(0)", "charge": 0, "series": ["Core-level shifts of the host's atoms around native defects in crystalline InGaZnO₄, with Ga and Zn ordered in rows"], "method": "Every value is calculated by DFT, and not measured, in the plane-wave PAW program VASP 6.6.1. The cell has 168 sites, on a lattice from r²SCAN in our DFT code, with one mean-value k-point, a cutoff of 410 eV, a finer grid for the density than usual and the PAW files Ga_d_GW, In_d, O and Zn. The start is the lowest state of this charge in an earlier search of many sites, shapes and spins, in r²SCAN and HSE06. Its relaxation is in the meta-GGA r²SCAN, as a closed shell. That state's bonds, charges and core levels are used to choose at most three atoms, within 5.5 Å of the defect. On that structure, r²SCAN, the screened hybrid HSE06 and the GGA PBEsol give each one's binding energy as the difference of two total energies (ΔSCF), without and with a whole core hole. Its electron leaves the cell, the valence electrons relax, and the atoms and the other core electrons are held. The hole has no spin, and there is no spin–orbit coupling. Such an energy holds a constant of the PAW file, so only its shift is given, from a reference in the same supercell. Our own code aligns each cell with the perfect one by its far atoms' core levels, and takes out the potential of a charged defect's images, as Kumagai and Oba's point charges (Phys. Rev. B 89, 195205) in the crystal's calculated static permittivity. Bader charges are from critic2, with the smooth valence density summed in the whole density's basins, so they can differ from all-electron ones. The warm-ups start from neutral atoms' density, which in a charged cell draws a harmless warning from VASP's mixer (BRMIX).", "definitions": "A positive shift is to a higher binding energy. It's that between two peaks of one sample, with one Fermi level, in the limit of few defects. A defect that moves the Fermi level also moves all the peaks together, which isn't counted. A charged defect's own potential is counted, with no screening by free carriers or by a nearby defect of the other sign. The initial-state part is from the Kohn–Sham core level in the ground state, and the screening part is the rest, which is negative where the electrons screen the hole better than at the reference. The final state is the one that an SCF with a closed shell reached, and there are no satellites, widths or intensities. Few atoms lie beside a dilute defect, so a shift doesn't show that its peak could be seen. A small v is a vacancy.", "lab_check": "This method missed its lab check, whose mark was a mean miss of 25%. On 36 shifts of a host's atom with one or two known bonds changed, r²SCAN's mean miss was 0.63 eV, or 56% of the measured shifts' mean size (59% in HSE06 and 52% in PBEsol). Of the 34 that were measured at 0.3 eV or more, it gave 33 the right sign and 1 almost no shift, but it gave the smaller shift of Si–H in silicon the wrong sign. All are lines of O, C, Si, Ge or As, so no metal's line was checked, and none was measured at a lone defect in a bulk crystal. They are of the same bond at a surface, at an interface or in a film, where its strain, screening and charge differ. Our shift was too large in 13 of the 14 where our defect was charged (mostly O–H), and too small in 15 of the 22 where it was neutral. On 6 shifts between two forms of a guest, mostly in heavily doped or implanted samples, r²SCAN's mean miss was 2.55 eV (89%), with every sign right. Most of that miss is from two shifts in SiO₂ between forms of opposite charge, which it made about 2.5 times too large.", "known_error": "In our tests in r²SCAN, a cell about twice as large moved 35 shifts at 16 charged defects by a mean 0.02 eV (1.5% of their mean size) and at most 0.08, and 12 shifts at 6 neutral ones by a mean 0.04 eV (6%) and at most 0.15, at a deep defect in silicon. A cutoff of 600 eV with harder PAW files for the light elements moved 20 shifts by a mean 0.01 eV (0.7%). Like atoms' core levels in the perfect cells differ by up to 0.04 eV, and mostly by under 0.01, so a shift of under 0.1 eV means little. Searching 61 defects again, with three times the random moves, found a lower state at 7 of their 183 stable charges (4%).", "lines": [{"line": "Ga 2p", "atom": "Ga2", "which": "part of the defect itself, on no site of Ga's own or sharing one", "neighbours_in_r²SCAN": "5 O at 1.86 to 2.09 Å", "Bader_charge_in_r²SCAN_e": 1.94, "against": "the line of Ga in the perfect crystal", "shift_eV": {"r²SCAN": 0.13, "HSE06": 0.14, "PBEsol": 0.12}, "agreement_between_methods": "The three methods agree on the sign. They span 0.02 eV, or 15% of their mean size.", "parts_in_r²SCAN_eV": {"initial_state": 0.12, "screening": 0.01}, "alignment_and_images_included_in_r²SCAN_eV": 0.0, "reference_sites_in_r²SCAN": [{"neighbours": "5 O at 1.88 to 2.15 Å", "Bader_charge_e": 1.93}]}, {"line": "O 1s", "atom": "O5", "which": "the O whose bonds the defect changes most, or one of several such, which is on or near a site of its own, 1.9 Å from the nearest part of the defect", "neighbours_in_r²SCAN": "3 Ga at 1.92 to 1.94 Å and 1 Zn at 2.45 Å", "Bader_charge_in_r²SCAN_e": -1.31, "against": "the line of O on the same kind of site in the perfect crystal", "shift_eV": {"r²SCAN": 0.39, "HSE06": 0.41, "PBEsol": 0.35}, "shift_from_the_mean_line_of_all_its_sites_eV": {"r²SCAN": 0.66, "HSE06": 0.69, "PBEsol": 0.62}, "agreement_between_methods": "The three methods agree on the sign. They span 0.06 eV, or 16% of their mean size.", "parts_in_r²SCAN_eV": {"initial_state": 0.37, "screening": 0.02}, "alignment_and_images_included_in_r²SCAN_eV": 0.0, "reference_sites_in_r²SCAN": [{"share": 0.25, "neighbours": "2 Ga at 1.88 to 2.15 Å and 2 Zn at 1.97 to 1.98 Å", "Bader_charge_e": -1.3, "shift_from_the_mean_eV": 0.07}, {"is_this_atom's": true, "share": 0.25, "neighbours": "2 Ga at 1.89 to 1.90 Å and 2 Zn at 1.99 to 2.34 Å", "Bader_charge_e": -1.3, "shift_from_the_mean_eV": 0.27}, {"share": 0.25, "neighbours": "1 Zn at 1.98 Å and 3 In at 2.15 to 2.17 Å", "Bader_charge_e": -1.28, "shift_from_the_mean_eV": -0.24}, {"share": 0.25, "neighbours": "1 Ga at 1.94 Å and 3 In at 2.21 to 2.23 Å", "Bader_charge_e": -1.3, "shift_from_the_mean_eV": -0.1}]}, {"line": "Zn 2p", "atom": "Zn1", "which": "part of the defect itself, on no site of Zn's own or sharing one", "neighbours_in_r²SCAN": "5 O at 1.97 to 2.44 Å", "Bader_charge_in_r²SCAN_e": 1.32, "against": "the line of Zn in the perfect crystal", "shift_eV": {"r²SCAN": -0.04, "HSE06": -0.05, "PBEsol": -0.05}, "agreement_between_methods": "The three methods agree that it's within 0.1 eV of zero. They span 0.01 eV.", "parts_in_r²SCAN_eV": {"initial_state": -0.03, "screening": -0.01}, "alignment_and_images_included_in_r²SCAN_eV": 0.0, "reference_sites_in_r²SCAN": [{"neighbours": "5 O at 1.97 to 2.34 Å", "Bader_charge_e": 1.33}]}], "structure_in_r²SCAN": {"shape": "One Zn lies on a 5-fold site of Ga, with 5 O at 1.97 to 2.44 Å. One Ga lies on a 5-fold site of Zn, with 5 O at 1.86 to 2.09 Å. Those two atoms are 3.21 Å apart.", "largest_force_eV_per_Å": 0.04, "triplet_above_the_closed_shell_at_this_structure_and_k_point_eV": 2.58, "nearest_and_most_shifted_atoms": {"columns": "atom, x, y and z (Å from the defect's middle), Bader charge (e), and initial-state shift (eV; Ga 2p, O 1s and Zn 2p) from its own site in the perfect crystal, or for one of the defect's own atoms from its reference", "rows": ["Zn1 -0.001 0.964 1.283 +1.32 -0.03", "Ga2 0.002 -0.964 -1.283 +1.94 +0.12", "O3 0.038 0.893 -1.160 -1.31 -0.02", "O4 1.643 -1.866 -1.133 -1.32 +0.17", "O5 -1.665 -1.906 -1.137 -1.31 +0.37", "O6 -0.051 -0.998 -3.229 -1.30 +0.21", "O7 1.653 1.909 0.794 -1.29 -0.27", "O8 -0.001 0.937 3.255 -1.29 -0.23", "O9 -1.663 1.971 0.904 -1.29 -0.34", "O10 0.055 -1.020 0.807 -1.30 +0.15", "Ga11 1.646 1.902 -1.218 +1.94 -0.11", "Ga12 1.645 -1.899 1.281 +1.90 +0.13", "Zn13 -1.677 1.912 -1.281 +1.34 -0.12", "Zn14 -1.655 -1.895 1.312 +1.32 +0.10", "Ga15 3.291 -0.954 -1.280 +1.94 +0.04", "Zn16 1.663 3.802 1.287 +1.32 -0.10", "O17 3.218 -0.991 0.853 -1.30 +0.17", "O18 -1.613 3.867 -0.996 -1.31 -0.18"]}, "primitive_cell_Å": ["6.6346 0.0248 0.0275", "-1.6479 2.8543 0.0000", "1.6985 0.9806 8.6074"], "supercell_matrix": [[-2, -3, 1], [0, 3, -1], [-1, -3, -1]], "nearest_image_Å": 13.2}, "run_times": ["r²SCAN relaxation in VASP, with core levels and a triplet's single point (168 atoms): 1,616 s on 16 vCPUs (Intel Xeon).", "r²SCAN relaxation of the perfect cell in VASP, with core levels (168 atoms): 1,183 s on 16 vCPUs (AMD EPYC).", "r²SCAN single point in VASP, and its Bader charges in critic2, 2 runs (168 atoms): 760 to 1,685 s each on 16 vCPUs (AMD EPYC, Intel Xeon).", "r²SCAN single points without a core hole and with each, in VASP, from a semilocal warm-up, 4 runs (168 atoms): 829 to 5,996 s each on 16 vCPUs (AMD EPYC, Intel Xeon).", "HSE06 single point without a core hole, in VASP, from a semilocal warm-up, 2 runs (168 atoms): 3,570 to 3,777 s each on 16 vCPUs (AMD EPYC).", "HSE06 single point with a core hole, in VASP, from a semilocal warm-up, 9 runs (168 atoms): 2,747 to 4,625 s each on 16 vCPUs (AMD EPYC, Intel Xeon).", "PBEsol single points without a core hole and with each, in VASP, from a semilocal warm-up, 4 runs (168 atoms): 487 to 3,202 s each on 16 vCPUs (AMD EPYC).", "PBEsol single point without a core hole, in VASP, from a semilocal warm-up (168 atoms): 293 s on 16 vCPUs (AMD EPYC)."]}